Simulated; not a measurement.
{"formula": "BaSrO2", "space_group": "R-3m", "property": "point defect", "of": {"defect": "La on Sr's site"}, "method": {"name": "r²SCAN supercell at one k-point, searched from several starting structures in PBEsol, corrected for its size, and set against HSE06's band edges", "program": "VASP 6.6.1, with our DFT code for the band edges and the permittivity, and pydefect 0.10.1 for the correction", "known_error": "Twenty donors' levels were 0.15 eV from measured ones on average, but the seven deeper than 0.1 eV were 0.4 off and the worst 1.4; formation energies were 0.5 eV off for Schottky and Frenkel pairs, nearly all in halides, and a like calculation of neutral oxygen vacancies was 0.8 eV off."}, "notes": ["Charges from +1 to −1 were calculated, in a supercell of 48 atoms whose images lie 10.0 Å apart. There, at one mean-value k-point, away from Γ, VASP relaxed nine defect structures with PBEsol, and then, with r²SCAN, the best at each charge that the defect held. A relaxation stops, often at its first step in the second functional, once it is predicted to gain under 4 meV more in the first or 8 meV in the second, and that gain is counted. One that runs out of steps may have up to 50 meV left. The size correction (after Kumagai and Oba) uses a static permittivity of 28 to 29 by axis.", "The remaining notes are on the crystal's structure and ground state.", "The gap in r²SCAN is typically 20 to 30% too narrow, by our tests."], "caution": "Some of these results are doubtful; see the notes after them.", "values": {"host_band_gap_eV": 4.0, "stable_charges": [1, 0], "transition_levels": [{"charges": "+1/0", "above_valence_band_eV": 3.99, "below_conduction_band_eV": 0.01, "kind": "shallow donor"}], "formation_energy_with_fermi_level_at_valence_band_top_eV": {"+1": -3.85, "0": 0.14}, "formation_energy_with_fermi_level_in_mid_gap_eV": -1.85, "growth_for_these_energies": {"favours_the_defect": "most", "chemical_potentials_from_elements_at_0_K_eV": {"La": -1.06, "Sr": -0.49}, "in_equilibrium_with": ["the phases into which the crystal would decompose, in its place", "solid BaO from the Materials Project", "solid SrO from the Materials Project", "solid Ba₂O from our own calculations", "solid BaLa₂O₄ from the Materials Project"]}}, "structure": {"cell": {"a": 3.775, "c": 18.621}, "sites": [["Ba", "3a", 0, 0, 0], ["Sr", "3b", 0, 0, 0.5], ["O", "6c", 0, 0, 0.2448]], "relaxed_in": "r²SCAN", "starting_structure": "a calculated one from the Materials Project"}, "ground_state": {"method": "r²SCAN", "program": "our DFT code", "energy_above_hull_meV_per_atom": 23, "magnetic_order": "none"}, "notes_on_the_results": {"notes": ["Aligned by the mean electrostatic potential, HSE06's valence-band top lies 0.74 eV below r²SCAN's, and its conduction-band bottom 0.32 eV above r²SCAN's, whose gap is 2.94 eV with the supercell's settings. Unless it is said below, a deep level stays put while those edges move, so its depth changes by that edge's shift.", "The level (+1/0) is shallow: no deeper state of its electron was found by a search that began in PBEsol, and a hydrogen-like model with a calculated band mass of 0.5 free-electron masses binds it by under 0.01 eV.", "At a charge of +1, it has 6 O at 2.49 Å, where Sr had 6 O at 2.62 Å.", "These energies put the crystal 23 meV per atom above its competing phases of other formulas, which is within the functional's error, so it is taken as level with them, which narrows the chemical potentials' range or fixes them.", "Where La has a partly filled d or f shell, its levels are less sure, since r²SCAN misplaces such a shell. At a charge of −1 the extra electrons spread widely from each of the search's usual starting structures that settled in PBEsol, whose conduction band lies too low. So three distorted starting structures were relaxed again at a k-point where that band lies 0.52 eV higher. None gave a settled structure with those electrons localised in the gap. A DX centre isn't ruled out.", "O₂ is taken as no richer than at 1000 K and 1 bar, and all else is at 0 K. With the Fermi level less than 3.85 eV above the valence-band top its energy is below zero, so it would form until it had pushed the Fermi level back.", "Only the nearest neighbours are listed, so longer bonds may be left out. HSE06 often makes so wide a gap too narrow, by a few tenths of an eV or, in the widest, by over 2 eV, so levels may lie further from one edge or both than is given, and one just inside the true gap may be missed. The edges' error also passes into the formation energies of charged states, and of those with a shallow or localised carrier.", "The remaining notes are on the crystal's structure and ground state.", "Learned potentials relaxed some other structures of this formula and put them higher, and DFT didn't calculate them, so one may still be lower."]}, "run_times": {"this_property": ["Our DFT code, r²SCAN single point (4 atoms, 108 k-points): 3 s on 4 vCPUs (Intel Xeon 6975P-C).", "Our DFT code, HSE06 single point (4 atoms, 64 k-points): 4 s on 16 vCPUs (AMD EPYC).", "Our DFT code, r²SCAN single point with band energies (4 atoms, 256 k-points, bands at 4 k-points): 4 s on 4 vCPUs (AMD EPYC 9R45).", "Our DFT code, r²SCAN DFPT Γ-point phonons, permittivity and Born charges with their ground state (4 atoms, 108 k-points, further k-points of its own for the field's response): 30 s on 4 vCPUs (Intel Xeon Platinum 8259CL).", "pydefect, finite-size charge corrections, 8 runs: 2 to 3 s each on 4 vCPUs (AMD EPYC), summing to 21 s.", "Its runs, timed or not, include those on the perfect crystal, and any on an element, but not those behind its hull of competing phases."]}}